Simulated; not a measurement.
{"formula": "SrCa3Hf4O12", "space_group": "Pm", "property": "point defect", "of": {"defect": "Al on Hf's site", "site": ["Hf", "2c", 0.9896, 0.2522, 0.4565]}, "method": {"name": "r²SCAN supercell at one k-point, searched from several starting structures in PBEsol, relaxed in VASP, given its energies by single points in our DFT code, corrected for its size, and set against HSE06's band edges", "program": "VASP 6.6.1 for the supercells' structures, with our DFT code for their energies, our DFT code for the band edges and the permittivity, and pydefect 0.10.1 for the correction", "known_error": "Twenty-four acceptors' levels were 0.26 eV from measured ones on average, and mostly too deep, and localised holes were up to 0.8 eV too deep; formation energies were 0.5 eV off for Schottky and Frenkel pairs, nearly all in halides, and a like calculation of neutral oxygen vacancies was 0.8 eV off. All those tests but the oxygen vacancies' had VASP's energies for the supercells, and not our DFT code's. The cells weren't relaxed again in our DFT code, which would usually change the energies only slightly. A capture's relaxation and emission peak are more sensitive to that."}, "notes": ["The remaining notes are on the crystal's structure and ground state.", "The gap in r²SCAN is typically 20 to 30% too narrow, by our tests."], "caution": "Some of these results are doubtful; see the notes after them.", "values": {"host_band_gap_eV": 6.07, "stable_charges": null, "transition_levels": [{"charges": "+2/0", "above_valence_band_eV": null, "below_conduction_band_eV": null}, {"charges": "0/-1", "above_valence_band_eV": null, "below_conduction_band_eV": null}], "formation_energy_with_fermi_level_at_valence_band_top_eV": {"+2": null, "+1": null, "0": 1.87, "-1": 3.08}, "formation_energy_with_fermi_level_in_mid_gap_eV": 0.05, "growth_for_these_energies": {"favours_the_defect": "most", "chemical_potentials_from_elements_at_0_K_eV": {"Al": -6.75, "Hf": -9.59}, "in_equilibrium_with": ["the phases into which the crystal would decompose, in its place", "O₂ gas at 1000 K and 1 bar", "solid CaHfO₃ from the Materials Project", "solid Ca₂Al₂O₅ from the Materials Project"]}, "unpaired_electrons": {"+2": null, "0": 1, "-1": 0}, "capture_of_a_carrier": {"charge_before": 0, "captures": "electron", "zero_phonon_line_eV": 4.85, "relaxation_energy_eV": 1.29, "mean_phonon_energy_meV": 56, "huang_rhys_factor": 23.1, "classical_barrier_to_nonradiative_capture_eV": 2.45, "emission_peak_if_radiative_eV": 3.56, "emission_width_at_300_K_eV": 0.71}}, "structure": {"cell": {"a": 5.61, "b": 8.022, "c": 5.752, "beta": 89.91}, "sites": [["Sr", "1a", -0.0015, 0, -0.0039], ["Ca", "1a", 0.4754, 0, 0.5063], ["Ca", "1b", 0.4986, 0.5, 0.415], ["Ca", "1b", 0.9782, 0.5, 0.9064], ["Hf", "2c", 0.4884, 0.2531, 0.9591], ["Hf", "2c", 0.9896, 0.2522, 0.4565], ["O", "1a", 0.5664, 0, 0.9201], ["O", "1a", 0.8894, 0, 0.4405], ["O", "1b", 0.0891, 0.5, 0.4894], ["O", "1b", 0.3858, 0.5, 1.0015], ["O", "2c", 0.1965, 0.2093, 0.7491], ["O", "2c", 0.2914, 0.1982, 0.2582], ["O", "2c", 0.6947, 0.3063, 0.6648], ["O", "2c", 0.7904, 0.3024, 0.1591]], "relaxed_in": "r²SCAN", "starting_structure": "a calculated one from the Materials Project"}, "ground_state": {"method": "r²SCAN", "program": "our DFT code", "energy_above_hull_meV_per_atom": 8, "magnetic_order": "none"}, "notes_on_the_results": {"notes": ["Charges from +3 to −1 were calculated, in a supercell of 80 atoms whose images lie 11.2 Å apart. There, at one mean-value k-point, away from Γ, VASP relaxed 18 defect structures with PBEsol, and then, with r²SCAN, the best at each charge that the defect held. A relaxation stops, often at its first step in the second functional, once it is predicted to gain under 4 meV more in the first or 8 meV in the second, and that gain is counted. One that runs out of steps may have up to 50 meV left. The size correction (after Kumagai and Oba) uses a static permittivity of 24 to 37 by axis. Of two sites it is on the one that is lowest at a charge of −1, by 0.01 eV in PBEsol. Its other charges were started only there, and on another site its levels may differ.", "Aligned by the mean electrostatic potential, HSE06's valence-band top lies 0.73 eV below r²SCAN's, and its conduction-band bottom 0.32 eV above r²SCAN's, whose gap is 5.02 eV with the supercell's settings. These values leave out spin–orbit coupling, which narrows the ground state's gap by 0.08 eV. Unless it is said below, a deep level stays put while those edges move, so its depth changes by that edge's shift.", "The formation energies and levels are from single points in our DFT code with r²SCAN, at the same k-point, on the structures that VASP relaxed: the perfect cell's and the defect's at charges of +3, +2, +1, 0 and −1, and also as the trapped hole distorts it. The elements' energies are our DFT code's too, as the chemical potentials are. The structures, the spins, the orbitals that decide which states count and the relaxation that follows a capture are VASP's. So are r²SCAN's own gap and band edges above, and the energy by which the perfect crystal traps a carrier, which therefore compares only roughly with the energies here.", "At the level (0/−1) the hole is localised on a single O (one with 1 Al, 2 Ca and 1 Hf neighbours). Its energy is taken from the orbital that it empties, in the distorted cell with that orbital filled, since r²SCAN would spread it out, and moves with the valence-band top from r²SCAN to HSE06.", "At a charge of −1, it has 6 O at 1.96 to 2.02 Å, where Hf had 6 O at 2.07 to 2.10 Å. At a charge of +2, with one unpaired electron and 79% of the atoms' spin on two O, it has 5 O at 1.79 to 2.07 Å, where Hf had 6 O at 2.07 to 2.10 Å (of which 1 O is now 2.29 Å away), and lies 0.4 Å off the site, and one O atom has moved 1.2 Å off its site, and two O have formed a bond of 1.46 Å. At a charge of 0 the defect has the localised hole. 65% of its orbital is on one O, with 17% on another O nearby. The first O's bond to Al, of 1.96 Å, shortens by 0.01 Å, its bond to Hf, of 2.06 Å, lengthens by 0.24 Å, and its 2 bonds to Ca, of 2.36 to 2.44 Å, lengthen by between 0.09 and 0.11 Å.", "These energies put the crystal 8 meV per atom above its competing phases of other formulas, which is within the functional's error, so it is taken as level with them, which narrows the chemical potentials' range or fixes them.", "At a charge of 0 the defect can capture an electron from the conduction-band bottom, which frees 4.85 eV. The atoms then move, by 2.6 amu^½ Å in mass-weighted distance, and give 1.29 eV to phonons, so the emission peaks at 3.56 eV. Of that relaxation, 0.41 eV is the correction for the cell's size, mostly for the ions' polarisation beyond it. The motion and its forces are only those within the cell. By the forces that set off that motion, the phonons' mean energy is 56 meV, and so the Huang–Rhys factor is 23. That makes the band 0.63 eV wide at half its height in the cold, and 0.71 eV at 300 K. The two states' parabolas cross 2.5 eV up, which is the classical barrier to capture without light. Any error in HSE06's gap passes into these energies. Stiff modes rule the phonons' mean energy, so the Huang–Rhys factor is a lower bound. In our tests in GaN, this method's emission peaks were 0.15 to 0.9 eV too low.", "By this method a hole also traps itself in the perfect crystal, by 0.72 eV, so no more than the rest of its depth binds it to the defect.", "O₂ is taken as no richer than at 1000 K and 1 bar, and all else is at 0 K. With the Fermi level near enough to the valence-band top, or less than 2.99 eV below the conduction-band bottom, its energy is below zero, so it would form until it had pushed the Fermi level back.", "Only the nearest neighbours are listed, so longer bonds may be left out. HSE06 often makes so wide a gap too narrow, by a few tenths of an eV or, in the widest, by over 2 eV, so levels may lie further from one edge or both than is given, and one just inside the true gap may be missed. The edges' error also passes into the formation energies of charged states, and of those with a shallow or localised carrier.", "With two or more holes, this defect may have a lower structure than the search found, since two O atoms can then bond, and not every pair was tried. So the values that this is likeliest to change aren't given, and the others are for the structures that were found."]}, "run_times": {"this_property": ["Our DFT code, r²SCAN single point (20 atoms, 36 k-points): 23 s on 4 vCPUs (Intel Xeon).", "Our DFT code, HSE06 single point with band energies (20 atoms, 24 k-points, bands at 1 k-point): 90 s on 16 vCPUs (Intel Xeon).", "Our DFT code, r²SCAN single point with band energies (20 atoms, 84 k-points, bands at 4 k-points): 39 s on 4 vCPUs (Intel Xeon).", "Our DFT code, r²SCAN DFPT Γ-point phonons, permittivity and Born charges with their ground state (20 atoms, 36 k-points, further k-points of its own for the field's response): 93 s on 16 vCPUs (AMD EPYC).", "pydefect, finite-size charge corrections, 28 runs: 2 to 3 s each on 4 vCPUs (AMD EPYC), summing to 60 s.", "Our DFT code, r²SCAN single point, 7 runs (80 atoms, 1 k-point): from 30 s (charged cell) to 68 s (spin-polarised) on 4 vCPUs (Intel Xeon), summing to 5.7 min.", "Our DFT code, r²SCAN single point with band energies (20 atoms, 84 k-points, bands at 14 k-points): 44 s on 4 vCPUs (Intel Xeon).", "Its runs, timed or not, include those on the perfect crystal, and any on an element, but not those behind its hull of competing phases."]}}